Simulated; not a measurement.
{"formula": "Ba2ZrO4", "space_group": "I4/mmm", "property": "surface energy and band edges", "of": {"face": "(0 0 1)", "termination": "O, with Ba at 0.13 Å beneath it as cut"}, "method": {"name": "r²SCAN on a slab, with HSE06 for the band edges that are marked so", "program": "dft", "known_error": "In our tests on ten faces, ionisation energies were on average 0.4 eV off in HSE06 and 0.8 in r²SCAN, and up to 1.1 and 1.7 too low (MgO), and seven faces' affinities 0.3 and 0.4 eV off on average, and up to 0.9 and 1.2; the surface energy is untested."}, "notes": ["The cut breaks 11.4 Ba–O (2.63 Å) bonds per nm², for the two new faces together.", "The slab is bare and stoichiometric. A learned potential (PET-OMat) chose its cut and starting positions, from which r²SCAN relaxed it, with its middle held. A reconstruction may have been missed.", "The remaining notes are on the crystal's structure and ground state.", "The gap in r²SCAN is typically 20 to 30% too narrow, by our tests."], "structure": {"cell": {"a": 4.196, "c": 13.475}, "sites": [["Ba", "4e", 0, 0, 0.3526], ["Zr", "2a", 0, 0, 0], ["O", "4c", 0, 0.5, 0], ["O", "4e", 0, 0, 0.1572]], "relaxed_in": "r²SCAN", "starting_structure": "a calculated one from the Materials Project", "slab": {"atoms": 21, "thickness_A": 20.2, "surface_cell": {"a": 4.2, "b": 4.2, "gamma": 90.0}}}, "values": {"surface_energy_J_per_m2": 0.6, "ionisation_energy_eV": 3.95, "electron_affinity_eV": 0.33, "ionisation_energy_hse06_eV": 4.61, "electron_affinity_hse06_eV": 0.0, "tensile_surface_stress_averaged_over_directions_N_per_m": 1.5, "outer_atoms_move_out_from_slab_middle_A": {"O": -0.03}}, "ground_state": {"method": "r²SCAN", "program": "dft", "energy_above_hull_meV_per_atom": 0, "magnetic_order": "none"}, "run_times": {"this_property": ["The learned potential PET-OMat, first guess at the structure, which DFT may not use (7 atoms): 16 s on 4 vCPUs (Intel Xeon).", "The learned potential PET-OMat, screening and relaxations of candidate slabs, 3 runs (at most 128 atoms): from 60 s (1 face) to 5.3 min (13 faces) on 16 vCPUs (AMD EPYC), summing to 7.4 min.", "r²SCAN relaxation in a fixed cell, 2 runs (16 k-points, cell with vacuum): 26 s (21 atoms, 2 steps) and 42 s (14 atoms, 6 steps) on 4 vCPUs.", "r²SCAN relaxation in a fixed cell, 4 runs (cell with vacuum): from 1.9 min (28 atoms, 9 k-points, 6 steps) to 6.2 min (56 atoms, 6 k-points, 13 steps) on 16 vCPUs, summing to 16 min.", "r²SCAN single point, 8 runs: from 5 s (14 atoms, 9 k-points, cell with vacuum) to 92 s (28 atoms, 16 k-points, cell with vacuum) on 4 vCPUs, summing to 3.3 min.", "r²SCAN single point, 4 runs (cell with vacuum): from 22 s (42 atoms, 16 k-points) to 50 s (84 atoms, 9 k-points) on 16 vCPUs, summing to 2.3 min.", "r²SCAN single point with band energies, 3 runs (cell with vacuum): from 17 s (21 atoms, 25 k-points, bands at 23 k-points) to 3.3 min (84 atoms, 9 k-points, bands at 20 k-points) on 16 vCPUs (AMD EPYC), summing to 4.8 min.", "r²SCAN single point with band energies (7 atoms, 75 k-points, bands at 1 k-point): 4 s on 4 vCPUs (Intel Xeon).", "HSE06 single point with band energies (7 atoms, 75 k-points, bands at 3 k-points): 24 s on 16 vCPUs (AMD EPYC).", "HSE06 single point, 3 runs (cell with vacuum): from 13 s (14 atoms, 9 k-points) to 1.8 h (56 atoms, 4 k-points) on 16 vCPUs, summing to 1.9 h.", "Together these used 38 vCPU-hours.", "These runs were for 3 cuts of its faces together."]}}